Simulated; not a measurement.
{"formula": "YBiS3", "space_group": "P2_1/m", "property": "refractive index and optical absorption", "method": {"name": "r²SCAN+rVV10 by independent particles, moved to HSE06's gap, without excitons, local fields, phonons or spin–orbit coupling", "program": "dft", "known_error": "In our tests on 54 crystals with direct gaps over 1.2 eV, it missed the refractive index measured below the gap by 3% on average, while Abbe numbers were about a quarter too high, and absorption near the edge was often only half the measured."}, "notes": ["Local fields would lower the index and the absorption most for light polarised perpendicular to its layers. In our tests on four layered semiconductors, that index less the one within the layers was 0.2 to 0.6 too high, so a large birefringence may be half the real one, and a small one many times too small or of the wrong sign. If p, d or f levels of Bi form a band edge, spin–orbit coupling mixes them, which can brighten a weak or forbidden transition, though not one that parity forbids, and can shrink the spread between polarisations.", "The onsets share the error of HSE06's gap. In our tests on 56 compounds of Tl, Pb or Bi, HSE06 without spin–orbit coupling missed the measured gap by 0.5 eV on average, and was usually too wide.", "Coordinates of k are in the reciprocal axes of the conventional cell.", "The remaining notes are on the crystal's structure and ground state.", "Without spin–orbit coupling, the gap in r²SCAN+rVV10 of a compound of Pb, Bi or Po can be far wider than the real one, as it is in PbTe and Bi₂Te₃.", "With spin–orbit coupling a gap in r²SCAN+rVV10 is usually too narrow, so it needn't be nearer the real one than the gap without."], "caution": "Some of these results are doubtful; see the notes after them.", "values": {"refractive_index_at_long_wavelengths": 2.73, "electronic_permittivity": 7.45, "refractive_index_at_589_nm": 2.98, "refractive_index_at_589_nm_by_polarisation": {"at 13° from c": 2.77, "at 12° from a": 3.07, "along b": 3.08}, "birefringence_at_long_wavelengths": 0.241, "birefringence_at_589_nm": 0.315, "abbe_number": null, "onset_of_direct_absorption_at_1_per_μm_eV": 2.73, "onset_above_band_gap_eV": 0.57, "onset_of_direct_absorption_at_10_per_μm_eV": 3.38, "direct_absorption_at_589_nm_per_μm": 0, "efficiency_of_an_ideal_solar_cell_0.5_μm_thick_by_direct_absorption_percent": 7.0}, "structure": {"cell": {"a": 7.118, "b": 3.995, "c": 9.071, "beta": 90.48}, "sites": [["Y", "2e", 0.0751, 0.25, 0.1959], ["Bi", "2e", 0.4149, 0.25, 0.8017], ["S", "2e", 0.096, 0.25, 0.6577], ["S", "2e", 0.4174, 0.25, 0.3399], ["S", "2e", 0.7824, 0.25, 0.9899]], "relaxed_in": "r²SCAN+rVV10", "starting_structure": "a calculated one from the Alexandria database"}, "ground_state": {"method": "r²SCAN+rVV10", "program": "dft", "energy_above_hull_meV_per_atom": 53, "magnetic_order": "none"}, "notes_on_the_results": {"notes": ["Every transition is moved up by 0.41 eV, which makes the least direct gap 2.57 eV, as in HSE06. The band gap in HSE06 is 2.17 eV, and without phonons nothing is absorbed between the two.", "The transition across r²SCAN+rVV10's least direct gap, at the zone-boundary point k = (0, 0, 0.5), is forbidden or nearly so: its Kane energy 2|p|²/m is under 0.01 eV. The first transition at that point whose mean Kane energy is 1 eV or more lies 1.13 eV higher.", "Some polarisation reaches 1 per μm at 2.67 eV, and at 3.15 eV all of them do, a spread of 0.48 eV. The first polarisation lies along b and the last at 37° from a, 90° apart.", "Up to 10 eV, the mean ε₂, smoothed, has a peak of 17 at 4.5 eV.", "The mean index rises by 0.2494 from 656 to 486 nm, for an Abbe number of 7.9, which doesn't count, since the crystal absorbs at or near those wavelengths.", "Sunlight (AM1.5G) offers 11.2 mA/cm² above the band gap of 2.17 eV, of which a film 500 nm thick on a mirror, with no reflection at its front, absorbs 4.1 by direct transitions. With only the radiative loss of a perfect absorber with that gap, a film's efficiency would be 7.0%. With so indirect a gap a real film also absorbs with a phonon's help, as silicon does, and could be far more efficient.", "Spin–orbit coupling, which is left out, narrows the least direct gap by 0.39 eV, and may move the onsets by as much. A solar cell's efficiency could be far from this one."]}, "run_times": {"this_property": ["HSE06 single point with band energies (10 atoms, 36 k-points, bands at 2 k-points): 21 s on 16 vCPUs (AMD EPYC).", "r²SCAN+rVV10 single point with independent-particle optics, 2 runs (10 atoms, 72 k-points): 25 s (1 k-point for the optics, 29 empty bands) and 5.3 min (58 empty bands) on 4 vCPUs (AMD EPYC).", "Together these used 28 vCPU-minutes."]}}